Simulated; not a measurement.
{"formula": "Ba2CuIO6", "space_group": "I4/mmm", "property": "magnetic ground state among collinear orders", "method": {"name": "r²SCAN", "program": "dft", "known_error": "On oxides and halides that come out as metals without a U in our tests, it told rightly whether a magnet has a net moment or is an antiferromagnet in 25 of 44, and gave moments to 32 of 38 that have no magnetic order. Its competing phases and elements may have used any of our builds. Put on one zero, their energies agreed within 0.13 meV per atom in nine of ten, but about one magnetic run in fifty ended in another state."}, "notes": ["The moments are spins alone, and a site's is that within a sphere whose radius is about 0.4 of its atom's shortest bond.", "The values with spin–orbit coupling rest on a further run, with no atom moved and the spins started along c. All the others leave it out.", "Without a U, r²SCAN can turn an insulating oxide or halide with moments into a metal.", "r²SCAN can give a metal moments that are too large, or that the real one lacks, and can choose the wrong order."], "caution": "Some of these results are doubtful; see the notes after them.", "structure": {"cell": {"a": 5.833, "c": 8.157}, "sites": [["Ba", "4d", 0, 0.5, 0.25], ["Cu", "2a", 0, 0, 0], ["I", "2b", 0, 0, 0.5], ["O", "4e", 0, 0, 0.2617], ["O", "8h", 0.2649, 0.2649, 0]], "relaxed_in": "r²SCAN", "starting_structure": "a calculated one from the Open Quantum Materials Database"}, "values": {"magnetic_order": "ferromagnetic", "kind_of_order_is_decided_in_this_method": false, "net_moment_μB_per_formula_unit": 0.11, "magnetisation_T": 0.009, "site_moments_μB": {"Cu": 0.11}, "spin_polarisation_at_fermi_level_percent": -80, "with_spin_orbit": {"net_spin_moment_μB_per_formula_unit": 0.14}, "without_it_on_the_same_k_points": {"net_spin_moment_μB_per_formula_unit": 0.14}, "list_of_orders": [{"order": "parallel spins", "energy_meV_per_magnetic_atom": 0}, {"order": "no moments", "energy_meV_per_magnetic_atom": 5.1}]}, "ground_state": {"method": "r²SCAN", "program": "dft", "energy_above_hull_meV_per_atom": 62}, "notes_on_the_results": {"notes": ["By their coarse meshes of k-points, the list's energies can be several meV off.", "The polarisation is averaged over about 0.1 eV, and is negative since it favours the minority spin.", "The magnetic order is undecided, since no order with opposed spins was tried. The values are for parallel spins.", "This is the lowest state found from two collinear starts. The list's distances and energies, per Cu, are from rougher runs with fewer k-points, on the structure relaxed from parallel spins. With the two compared states relaxed and with the full k-points, the best other state lies 3.4 meV per Cu higher."]}}